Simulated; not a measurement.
{"formula": "KLi2MoF6", "space_group": "C2", "property": "band gap", "method": {"name": "HSE06, without phonons or spin–orbit coupling", "program": "dft", "known_error": "In our one test on a magnet of a 4d or 5d metal HSE06's gap was about 2 eV wider than the measured one, and in 44 magnetic insulators of 3d metals it missed by 0.7 eV on average."}, "notes": ["The least direct gap is taken within one spin.", "Excitations within a partly filled d shell can absorb light far below this gap.", "An atomic sphere holds only a third to three quarters of a 4d or 5d ion's spin.", "Coordinates of k are in the reciprocal axes of the conventional cell.", "The remaining notes are on the crystal's structure and ground state.", "The gap in r²SCAN+U may be too narrow, but a U on Mo or W can also open a gap in a crystal that is really a metal.", "r²SCAN+U can choose the wrong magnetic order, or give one to a crystal that really has none."], "caution": "The crystal's structure or ground state is in some doubt; see the notes after the results.", "structure": {"cell": {"a": 9.486, "b": 6.754, "c": 5.901, "beta": 128.4}, "sites": [["K", "2a", 0, 0, 0], ["Li", "4c", 0.1806, 0.1623, 0.694], ["Mo", "2b", 0, 0.6631, 0.5], ["F", "2b", 0, 0.3575, 0.5], ["F", "2b", 0, 0.9715, 0.5], ["F", "4c", 0.1699, 0.6782, 0.3941], ["F", "4c", 0.2227, 0.6695, 0.9297]], "relaxed_in": "r²SCAN+U (U = 2.7 eV on Mo)", "starting_structure": "a calculated one from the Alexandria database"}, "values": {"band_gap_eV": 4.52, "gap_type": "indirect", "valence_top_at": "zone-boundary point k = (0.5, 0.5, −0.5)", "conduction_bottom_at": "Γ", "least_direct_gap_eV": 4.61, "least_direct_gap_at": "Γ", "sizes_of_the_largest_moments_within_atomic_spheres_μB": {"Mo": 1.75}}, "ground_state": {"method": "r²SCAN+U", "program": "dft", "energy_above_hull_meV_per_atom": 32, "band_gap_eV": 4.49, "magnetic_order": "ferromagnetic", "kind_of_order_is_decided_in_this_method": false}, "notes_on_the_results": {"notes": ["Both edges belong to the majority spin.", "The remaining notes are on the crystal's structure and ground state.", "The crystal's relaxation began in space group P1 with 10 atoms in the primitive cell, and ended within 0.03 Å of the higher symmetry of space group C2.", "The magnetic order is undecided, since the lowest states are too close to rank with confidence."]}, "run_times": {"this_property": ["HSE06 single point with band energies (10 atoms, 48 k-points, bands at 4 k-points, spin-polarised): 43 s on 16 vCPUs (Intel Xeon).", "PBEsol+U single point (10 atoms, 3×3×3 k-mesh, spin-polarised): 12 s on 4 vCPUs (Intel Xeon).", "HSE06 single point (10 atoms, 48 k-points, spin-polarised): 33 s on 16 vCPUs (Intel Xeon).", "Together these used 21 vCPU-minutes."]}}